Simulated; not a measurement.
{"material": "amorphous B₀.₈Sc₀.₂O₁.₅ on GaAs", "family": "amorphous insulators on silicon, germanium and other cubic channels", "design": {"channel": "GaAs", "host": "B", "guest": "Sc", "share": 0.2, "nitrogen": 0}, "what": "one periodic stack of amorphous B₀.₈Sc₀.₂O₁.₅ and GaAs(001), with two interfaces", "formula": "Ga48Sc13As40B51O108", "method": "A stack is periodic, with two abrupt interfaces on GaAs(001), and has no native oxide, interlayer, hydrogen or fixed charge. Both of the channel's faces end in Ga. The insulator has just enough extra anions to take the electrons of the faces' cut bonds. The insulator was melted and quenched between the faces by the learned potential PET-MAD, with every mass set to 25 u, under restraints that keep the channel whole, its back bonds free of anions, the anions apart and the film unpolarised. Then r²SCAN relaxed it for up to about eight steps at one k-point, with the channel's inner planes held, and lined up the two sides by the potentials at their atoms. The insulator's edges are medians over 6 cells of the glass alone, which PET-MAD quenched and r²SCAN relaxed. They are from PBE0 with 1/ε∞ of exact exchange, in one snapshot of PET-MAD's zero-point and 300 K vibrations. The channel's edges are HSE06's at r²SCAN's lattice, with the valence edge raised as spin–orbit coupling raises r²SCAN's. The code is our DFT code, but for the channel's lattice and spin–orbit shift and the glass's ε∞, which are VASP's.", "check_against_measurements": {"summary": "This method failed its check, against internal photoemission from one group on 12 channels and photoemission from seven groups on silicon. Between channels, a change in the insulator's conduction edge over the channel's valence edge was 0.68 eV off (root mean square), where 0.5 was allowed and predicting no change gives 0.70. A change of insulator was 0.69 eV off for electrons, against 0.64, and 0.87 for holes, against 0.92. Without silica, both were about twice as far off as predicting no change. Against internal photoemission, the conduction edges of insulators other than silica lay 0.5 eV too low on silicon, on average, and 0.5 eV too high on germanium. Barriers for holes were 0.7 eV too high on average, and Al₂O₃'s and HfO₂'s on silicon 0.9 to 2.3 eV too high. Nine of the alloy channels weren't compared, SiGe among them. The channel's gap, which the barrier for electrons subtracts, is unchecked, as are the density, the permittivity and the bonds.", "properties": {}}, "caveats": ["The potential feels no long-range field, and it sets where the ions near the interface end up, and so the interface's dipole. Melting eight pairs again in r²SCAN moved their mean barriers by up to 0.7 eV, and the standard errors leave that out.", "A stack has a gap if r²SCAN gives it over 0.3 eV at its one k-point. The others are averaged in, and the mean is unsound if they are the majority.", "By our own rule, a cell is partly crystallised if its cations' strongest Bragg peak is over half a perfect crystal's. Glassy ones have 0.15 to 0.4 of it, and some lie between.", "The hybrid's gaps of these glasses can miss those of real films by about 2 eV either way. Silica's is 9.9 eV against a measured 8.9 (Afanas'ev and Stesmans, 2000)."], "this_stack": {"electron_barrier_ev": 3.376, "hole_barrier_ev": 4.176, "r2scan_gap_at_one_k_point_ev": 1.871}, "mean_of_all_stacks": {"electron_barrier_ev": 3.597, "hole_barrier_ev": 3.955, "percent_with_a_gap": 90.0}, "partly_crystallised": false, "strongest_bragg_peak_of_the_cations": 0.149, "mean_atom_of_the_channel_faces": {"bonds_to_insulator_anions": 2.0, "bonds_to_insulator_cations": 0.062, "bonds_along_the_face": 0.0, "share_with_under_four_bonds": 0.0}, "largest_force_left_ev_angstrom": 0.185, "quench_ps": 14.1, "structure_from_learned_potential": {"lattice_angstrom": [[11.336, 0.0, 0.0], [0.0, 11.336, 0.0], [0.0, 0.0, 33.662]], "sites_fractional": [["Ga", 0.9935, 0.9825, 0.4173], ["Ga", 0.2687, 0.2724, 0.4242], ["Ga", 0.9756, 0.4777, 0.4252], ["Ga", 0.2365, 0.743, 0.4194], ["Ga", 0.5445, 0.0517, 0.4242], ["Ga", 0.7491, 0.2507, 0.4183], ["Ga", 0.4802, 0.4735, 0.4287], ["Ga", 0.7729, 0.7677, 0.4091], ["As", 0.1245, 0.3789, 0.3824], ["As", 0.3809, 0.1303, 0.382], ["As", 0.1232, 0.8692, 0.3748], ["As", 0.3791, 0.6209, 0.3831], ["As", 0.6232, 0.3816, 0.3806], ["As", 0.8784, 0.1247, 0.3788], ["As", 0.6258, 0.8916, 0.3791], ["As", 0.883, 0.6183, 0.3762], ["Ga", 0.0052, 0.2538, 0.3381], ["Ga", 0.2547, 0.0015, 0.3377], ["Ga", 0.0009, 0.7465, 0.3341], ["Ga", 0.2511, 0.5028, 0.3392], ["Ga", 0.5019, 0.2525, 0.3377], ["Ga", 0.7529, 0.004, 0.3355], ["Ga", 0.498, 0.7504, 0.3393], ["Ga", 0.7482, 0.5009, 0.3365], ["As", 0.125, 0.125, 0.2947], ["As", 0.375, 0.375, 0.2947], ["As", 0.125, 0.625, 0.2947], ["As", 0.375, 0.875, 0.2947], ["As", 0.625, 0.125, 0.2947], ["As", 0.875, 0.375, 0.2947], ["As", 0.625, 0.625, 0.2947], ["As", 0.875, 0.875, 0.2947], ["Ga", 0.0, 0.0, 0.2526], ["Ga", 0.25, 0.25, 0.2526], ["Ga", 0.0, 0.5, 0.2526], ["Ga", 0.25, 0.75, 0.2526], ["Ga", 0.5, 0.0, 0.2526], ["Ga", 0.75, 0.25, 0.2526], ["Ga", 0.5, 0.5, 0.2526], ["Ga", 0.75, 0.75, 0.2526], ["As", 0.125, 0.375, 0.2105], ["As", 0.375, 0.125, 0.2105], ["As", 0.125, 0.875, 0.2105], ["As", 0.375, 0.625, 0.2105], ["As", 0.625, 0.375, 0.2105], ["As", 0.875, 0.125, 0.2105], ["As", 0.625, 0.875, 0.2105], ["As", 0.875, 0.625, 0.2105], ["Ga", 0.0, 0.25, 0.1684], ["Ga", 0.25, 0.0, 0.1684], ["Ga", 0.0, 0.75, 0.1684], ["Ga", 0.25, 0.5, 0.1684], ["Ga", 0.5, 0.25, 0.1684], ["Ga", 0.75, 0.0, 0.1684], ["Ga", 0.5, 0.75, 0.1684], ["Ga", 0.75, 0.5, 0.1684], ["As", 0.125, 0.125, 0.1263], ["As", 0.375, 0.375, 0.1263], ["As", 0.125, 0.625, 0.1263], ["As", 0.375, 0.875, 0.1263], ["As", 0.625, 0.125, 0.1263], ["As", 0.875, 0.375, 0.1263], ["As", 0.625, 0.625, 0.1263], ["As", 0.875, 0.875, 0.1263], ["Ga", 0.0039, 0.9931, 0.0833], ["Ga", 0.2555, 0.2433, 0.0849], ["Ga", 0.0004, 0.4931, 0.0839], ["Ga", 0.2514, 0.7488, 0.0851], ["Ga", 0.5067, 0.9988, 0.0827], ["Ga", 0.75, 0.2514, 0.0822], ["Ga", 0.5045, 0.4952, 0.0859], ["Ga", 0.7586, 0.7451, 0.0849], ["As", 0.1325, 0.3671, 0.0428], ["As", 0.3803, 0.1264, 0.0406], ["As", 0.1245, 0.8594, 0.0413], ["As", 0.3764, 0.6163, 0.0462], ["As", 0.6216, 0.3805, 0.0393], ["As", 0.883, 0.1246, 0.0413], ["As", 0.6434, 0.8742, 0.0429], ["As", 0.8805, 0.6191, 0.0423], ["Ga", 0.0418, 0.2163, 0.0021], ["Ga", 0.2511, 0.9919, 0.0043], ["Ga", 0.0358, 0.6965, 0.9977], ["Ga", 0.2522, 0.4971, 0.0014], ["Ga", 0.4671, 0.2855, 0.9982], ["Ga", 0.769, 0.9987, 0.9972], ["Ga", 0.5241, 0.7258, 0.0119], ["Ga", 0.7346, 0.5259, 0.9991], ["O", 0.9509, 0.6866, 0.7984], ["O", 0.2908, 0.0212, 0.4797], ["Sc", 0.6165, 0.2596, 0.6155], ["B", 0.0863, 0.8958, 0.5701], ["O", 0.0697, 0.7027, 0.5116], ["O", 0.9624, 0.3487, 0.813], ["B", 0.7541, 0.4563, 0.8593], ["O", 0.8286, 0.5447, 0.6543], ["O", 0.9441, 0.7546, 0.9569], ["B", 0.8221, 0.4226, 0.643], ["O", 0.124, 0.3503, 0.6113], ["O", 0.1572, 0.3634, 0.9165], ["O", 0.4832, 0.9185, 0.9183], ["O", 0.8285, 0.4515, 0.9632], ["O", 0.4518, 0.9714, 0.7078], ["O", 0.0359, 0.9414, 0.5361], ["O", 0.9986, 0.8933, 0.9057], ["B", 0.5519, 0.4409, 0.57], ["O", 0.518, 0.4384, 0.6096], ["O", 0.952, 0.4061, 0.9078], ["B", 0.4136, 0.4153, 0.7849], ["B", 0.6413, 0.0301, 0.6712], ["B", 0.8319, 0.9056, 0.4787], ["O", 0.2415, 0.1563, 0.5924], ["O", 0.265, 0.0978, 0.8285], ["B", 0.3411, 0.2312, 0.5865], ["O", 0.8644, 0.8207, 0.7322], ["O", 0.59, 0.0934, 0.6428], ["Sc", 0.9314, 0.0447, 0.8084], ["O", 0.6317, 0.0719, 0.9821], ["O", 0.3478, 0.202, 0.8811], ["O", 0.0494, 0.2331, 0.5579], ["B", 0.2533, 0.0299, 0.5948], ["O", 0.7501, 0.8371, 0.4977], ["B", 0.089, 0.2374, 0.5974], ["B", 0.8032, 0.1075, 0.5861], ["B", 0.8944, 0.3115, 0.4833], ["O", 0.4388, 0.7644, 0.7157], ["O", 0.6449, 0.1586, 0.4507], ["O", 0.3854, 0.5013, 0.7631], ["B", 0.5832, 0.6921, 0.9401], ["B", 0.002, 0.4193, 0.7334], ["O", 0.4854, 0.9815, 0.8349], ["Sc", 0.6479, 0.2159, 0.5157], ["O", 0.9105, 0.4651, 0.7115], ["Sc", 0.937, 0.6729, 0.6171], ["O", 0.6511, 0.9569, 0.8804], ["Sc", 0.8091, 0.9921, 0.727], ["B", 0.9573, 0.1973, 0.7214], ["O", 0.8882, 0.9628, 0.9583], ["O", 0.6094, 0.8613, 0.6091], ["O", 0.543, 0.5436, 0.5487], ["B", 0.6904, 0.7387, 0.4845], ["O", 0.0646, 0.83, 0.7132], ["B", 0.932, 0.17, 0.6431], ["O", 0.7478, 0.4156, 0.8983], ["Sc", 0.5265, 0.747, 0.5672], ["O", 0.7206, 0.3662, 0.6438], ["O", 0.8033, 0.7862, 0.6251], ["O", 0.3262, 0.3396, 0.57], ["O", 0.442, 0.3262, 0.8046], ["O", 0.6498, 0.7866, 0.9223], ["O", 0.051, 0.7389, 0.8589], ["B", 0.93, 0.9958, 0.5345], ["O", 0.0071, 0.3245, 0.4954], ["O", 0.4893, 0.11, 0.7604], ["O", 0.8639, 0.1838, 0.8448], ["O", 0.9101, 0.8898, 0.8421], ["Sc", 0.7181, 0.2259, 0.8803], ["O", 0.7183, 0.9367, 0.6651], ["O", 0.8695, 0.3481, 0.4437], ["B", 0.5767, 0.0201, 0.8553], ["O", 0.1535, 0.961, 0.5945], ["O", 0.6374, 0.0619, 0.7118], ["O", 0.14, 0.6481, 0.4471], ["O", 0.4504, 0.1966, 0.5971], ["O", 0.6698, 0.7236, 0.8107], ["B", 0.184, 0.0682, 0.465], ["O", 0.6357, 0.6452, 0.9788], ["B", 0.8686, 0.2951, 0.8293], ["B", 0.1539, 0.08, 0.8121], ["O", 0.8258, 0.1541, 0.6228], ["Sc", 0.8184, 0.7972, 0.7957], ["Sc", 0.045, 0.0698, 0.9299], ["O", 0.9247, 0.6326, 0.5602], ["O", 0.5983, 0.143, 0.8511], ["O", 0.9468, 0.6699, 0.6914], ["O", 0.7334, 0.1803, 0.9338], ["B", 0.3846, 0.8693, 0.7118], ["Sc", 0.332, 0.3522, 0.914], ["Sc", 0.4449, 0.1436, 0.8151], ["B", 0.0387, 0.6709, 0.824], ["O", 0.059, 0.7784, 0.5783], ["O", 0.9165, 0.1635, 0.6842], ["O", 0.6975, 0.6906, 0.449], ["B", 0.4979, 0.5563, 0.8825], ["O", 0.6153, 0.6875, 0.5125], ["B", 0.2417, 0.4236, 0.5612], ["O", 0.5373, 0.5925, 0.8452], ["B", 0.5701, 0.5719, 0.5089], ["O", 0.2635, 0.8828, 0.7095], ["O", 0.9261, 0.372, 0.6306], ["O", 0.5231, 0.9018, 0.5382], ["B", 0.9876, 0.8373, 0.8673], ["B", 0.0711, 0.3184, 0.5298], ["O", 0.7638, 0.3607, 0.833], ["B", 0.8447, 0.427, 0.9255], ["B", 0.4551, 0.5241, 0.632], ["B", 0.8963, 0.5619, 0.6883], ["O", 0.0806, 0.1812, 0.8108], ["O", 0.4861, 0.96, 0.4707], ["O", 0.0994, 0.9825, 0.8025], ["O", 0.1316, 0.0849, 0.9808], ["B", 0.7118, 0.856, 0.6317], ["O", 0.1542, 0.404, 0.5339], ["O", 0.5369, 0.2372, 0.9514], ["O", 0.2113, 0.6769, 0.7096], ["O", 0.5502, 0.599, 0.9161], ["O", 0.0388, 0.1636, 0.626], ["O", 0.4229, 0.6251, 0.6099], ["O", 0.3276, 0.9103, 0.9656], ["O", 0.8687, 0.8818, 0.4404], ["B", 0.2576, 0.1343, 0.8697], ["O", 0.1798, 0.1849, 0.4578], ["O", 0.1215, 0.5805, 0.8188], ["O", 0.9706, 0.5581, 0.4718], ["O", 0.6068, 0.3439, 0.5567], ["O", 0.5528, 0.5072, 0.4774], ["O", 0.882, 0.0343, 0.5691], ["O", 0.4686, 0.7539, 0.9598], ["B", 0.6467, 0.6333, 0.8343], ["B", 0.0751, 0.3006, 0.8096], ["B", 0.5185, 0.0476, 0.7292], ["O", 0.0521, 0.5425, 0.629], ["B", 0.1179, 0.4895, 0.7931], ["O", 0.0181, 0.2988, 0.7313], ["O", 0.1472, 0.5971, 0.9793], ["B", 0.0142, 0.6982, 0.5471], ["O", 0.0052, 0.2432, 0.947], ["Sc", 0.521, 0.024, 0.5881], ["Sc", 0.368, 0.6091, 0.7144], ["O", 0.1593, 0.1006, 0.8895], ["O", 0.7452, 0.5673, 0.8485], ["O", 0.9261, 0.1176, 0.7497], ["O", 0.8061, 0.2656, 0.5044], ["O", 0.7865, 0.972, 0.7829], ["O", 0.3532, 0.3873, 0.9749], ["O", 0.0937, 0.9937, 0.4582], ["B", 0.4225, 0.8643, 0.9481], ["B", 0.9608, 0.7712, 0.7143], ["O", 0.5146, 0.0998, 0.524], ["O", 0.693, 0.1337, 0.5712], ["O", 0.8723, 0.0028, 0.4984], ["O", 0.2628, 0.5387, 0.5712], ["O", 0.3589, 0.9798, 0.5968], ["B", 0.037, 0.4279, 0.6241], ["B", 0.045, 0.3421, 0.9243], ["B", 0.6333, 0.1628, 0.9558], ["B", 0.9364, 0.8616, 0.9417], ["B", 0.5958, 0.8837, 0.9071], ["B", 0.1822, 0.7916, 0.7106], ["O", 0.0681, 0.4938, 0.7558], ["O", 0.1634, 0.3787, 0.8049], ["O", 0.3624, 0.718, 0.5532], ["O", 0.4124, 0.4741, 0.8852], ["B", 0.5096, 0.9881, 0.5112], ["O", 0.4323, 0.5114, 0.6697], ["B", 0.0604, 0.6357, 0.4772], ["O", 0.3374, 0.8316, 0.4488], ["B", 0.342, 0.6259, 0.5771], ["B", 0.3586, 0.9322, 0.4661], ["O", 0.3778, 0.3654, 0.4461]]}, "structure_after_r2scan": {"lattice_angstrom": [[11.336, 0.0, 0.0], [0.0, 11.336, 0.0], [0.0, 0.0, 33.662]], "sites_fractional": [["Ga", 0.9822, 0.9828, 0.4188], ["Ga", 0.2644, 0.2712, 0.4224], ["Ga", 0.9688, 0.479, 0.4243], ["Ga", 0.2279, 0.7393, 0.4199], ["Ga", 0.5383, 0.0548, 0.4215], ["Ga", 0.7393, 0.2521, 0.4159], ["Ga", 0.4712, 0.4735, 0.4272], ["Ga", 0.7658, 0.7669, 0.4094], ["As", 0.1201, 0.3805, 0.3823], ["As", 0.3763, 0.1306, 0.3802], ["As", 0.1175, 0.8714, 0.3766], ["As", 0.3725, 0.6211, 0.383], ["As", 0.6163, 0.3846, 0.3792], ["As", 0.8737, 0.1255, 0.3789], ["As", 0.6219, 0.8919, 0.3785], ["As", 0.8791, 0.6201, 0.3762], ["Ga", 0.0037, 0.2531, 0.3381], ["Ga", 0.2515, 0.9996, 0.3377], ["Ga", 0.0002, 0.747, 0.3345], ["Ga", 0.2483, 0.5011, 0.3386], ["Ga", 0.4999, 0.2517, 0.3367], ["Ga", 0.7518, 0.0028, 0.3353], ["Ga", 0.4959, 0.7491, 0.3391], ["Ga", 0.7469, 0.5002, 0.3361], ["As", 0.125, 0.125, 0.2947], ["As", 0.375, 0.375, 0.2947], ["As", 0.125, 0.625, 0.2947], ["As", 0.375, 0.875, 0.2947], ["As", 0.625, 0.125, 0.2947], ["As", 0.875, 0.375, 0.2947], ["As", 0.625, 0.625, 0.2947], ["As", 0.875, 0.875, 0.2947], ["Ga", 0.0, 0.0, 0.2526], ["Ga", 0.25, 0.25, 0.2526], ["Ga", 0.0, 0.5, 0.2526], ["Ga", 0.25, 0.75, 0.2526], ["Ga", 0.5, 0.0, 0.2526], ["Ga", 0.75, 0.25, 0.2526], ["Ga", 0.5, 0.5, 0.2526], ["Ga", 0.75, 0.75, 0.2526], ["As", 0.125, 0.375, 0.2105], ["As", 0.375, 0.125, 0.2105], ["As", 0.125, 0.875, 0.2105], ["As", 0.375, 0.625, 0.2105], ["As", 0.625, 0.375, 0.2105], ["As", 0.875, 0.125, 0.2105], ["As", 0.625, 0.875, 0.2105], ["As", 0.875, 0.625, 0.2105], ["Ga", 0.0, 0.25, 0.1684], ["Ga", 0.25, 0.0, 0.1684], ["Ga", 0.0, 0.75, 0.1684], ["Ga", 0.25, 0.5, 0.1684], ["Ga", 0.5, 0.25, 0.1684], ["Ga", 0.75, 0.0, 0.1684], ["Ga", 0.5, 0.75, 0.1684], ["Ga", 0.75, 0.5, 0.1684], ["As", 0.125, 0.125, 0.1263], ["As", 0.375, 0.375, 0.1263], ["As", 0.125, 0.625, 0.1263], ["As", 0.375, 0.875, 0.1263], ["As", 0.625, 0.125, 0.1263], ["As", 0.875, 0.375, 0.1263], ["As", 0.625, 0.625, 0.1263], ["As", 0.875, 0.875, 0.1263], ["Ga", 0.0027, 0.9943, 0.084], ["Ga", 0.2557, 0.2445, 0.0843], ["Ga", 0.997, 0.4971, 0.0836], ["Ga", 0.2495, 0.7502, 0.0845], ["Ga", 0.5008, 0.0029, 0.0828], ["Ga", 0.7474, 0.2544, 0.0825], ["Ga", 0.5028, 0.4956, 0.0851], ["Ga", 0.7569, 0.7469, 0.0852], ["As", 0.1315, 0.3714, 0.0435], ["As", 0.3772, 0.128, 0.0378], ["As", 0.1188, 0.8603, 0.0411], ["As", 0.3741, 0.6165, 0.0451], ["As", 0.62, 0.3819, 0.0372], ["As", 0.8821, 0.129, 0.0435], ["As", 0.6375, 0.8771, 0.0439], ["As", 0.8766, 0.6239, 0.0412], ["Ga", 0.0373, 0.2232, 0.004], ["Ga", 0.2364, 0.998, 0.0033], ["Ga", 0.034, 0.6989, 0.9965], ["Ga", 0.2505, 0.4961, 0.0002], ["Ga", 0.4712, 0.2838, 0.9946], ["Ga", 0.7644, 0.0019, 0.0021], ["Ga", 0.5202, 0.7303, 0.012], ["Ga", 0.7273, 0.5347, 0.9979], ["O", 0.8989, 0.7047, 0.7971], ["O", 0.2802, 0.0217, 0.4742], ["Sc", 0.5877, 0.2743, 0.6126], ["B", 0.0584, 0.9032, 0.5674], ["O", 0.0541, 0.7035, 0.5117], ["O", 0.8861, 0.3707, 0.8132], ["B", 0.716, 0.4783, 0.8638], ["O", 0.7864, 0.5718, 0.6508], ["O", 0.9478, 0.7565, 0.954], ["B", 0.7818, 0.4498, 0.6393], ["O", 0.0845, 0.3755, 0.6125], ["O", 0.1456, 0.3693, 0.92], ["O", 0.4544, 0.9135, 0.9145], ["O", 0.826, 0.4593, 0.9637], ["O", 0.4175, 0.9733, 0.7064], ["O", 0.9921, 0.9381, 0.5354], ["O", 0.9549, 0.9084, 0.9036], ["B", 0.5208, 0.4554, 0.5683], ["O", 0.4844, 0.4532, 0.6076], ["O", 0.9425, 0.4121, 0.9072], ["B", 0.3525, 0.4173, 0.7822], ["B", 0.6018, 0.0452, 0.669], ["B", 0.8055, 0.9153, 0.4775], ["O", 0.2194, 0.1651, 0.586], ["O", 0.2022, 0.1229, 0.8262], ["B", 0.3142, 0.2423, 0.5826], ["O", 0.8243, 0.8436, 0.733], ["O", 0.556, 0.1087, 0.6398], ["Sc", 0.8631, 0.068, 0.8109], ["O", 0.642, 0.0917, 0.983], ["O", 0.3072, 0.1928, 0.8808], ["O", 0.0057, 0.2558, 0.5605], ["B", 0.2289, 0.0417, 0.5894], ["O", 0.7183, 0.849, 0.4947], ["B", 0.0363, 0.2691, 0.5996], ["B", 0.7738, 0.1275, 0.5833], ["B", 0.8727, 0.3207, 0.4811], ["O", 0.3963, 0.7679, 0.7147], ["O", 0.6332, 0.1647, 0.4487], ["O", 0.3264, 0.5048, 0.7608], ["B", 0.5566, 0.6916, 0.9389], ["B", 0.9473, 0.4397, 0.7315], ["O", 0.431, 0.9825, 0.83], ["Sc", 0.6201, 0.2362, 0.5113], ["O", 0.8589, 0.4867, 0.7085], ["Sc", 0.9096, 0.6978, 0.6165], ["O", 0.6054, 0.9412, 0.8693], ["Sc", 0.7611, 0.0105, 0.7269], ["B", 0.9022, 0.2164, 0.722], ["O", 0.8812, 0.9598, 0.9639], ["O", 0.5814, 0.8739, 0.6061], ["O", 0.5108, 0.5574, 0.5466], ["B", 0.6667, 0.7455, 0.4821], ["O", 0.0251, 0.8453, 0.7141], ["B", 0.8904, 0.185, 0.6439], ["O", 0.737, 0.4269, 0.9005], ["Sc", 0.4944, 0.7606, 0.5636], ["O", 0.684, 0.3878, 0.642], ["O", 0.7808, 0.8158, 0.6225], ["O", 0.297, 0.3562, 0.5704], ["O", 0.378, 0.3285, 0.8024], ["O", 0.6148, 0.7741, 0.9131], ["O", 0.0059, 0.7598, 0.8557], ["B", 0.8958, 0.0073, 0.5333], ["O", 0.9859, 0.3232, 0.494], ["O", 0.4424, 0.1182, 0.7585], ["O", 0.7773, 0.2059, 0.8408], ["O", 0.858, 0.9073, 0.8416], ["Sc", 0.6317, 0.2538, 0.8832], ["O", 0.6787, 0.9515, 0.6641], ["O", 0.8566, 0.352, 0.4409], ["B", 0.5256, 0.0162, 0.8504], ["O", 0.1249, 0.9782, 0.5884], ["O", 0.5925, 0.0794, 0.7093], ["O", 0.1329, 0.6446, 0.4486], ["O", 0.4255, 0.2092, 0.5916], ["O", 0.6257, 0.7254, 0.8103], ["B", 0.1707, 0.0697, 0.4628], ["O", 0.6275, 0.6542, 0.9762], ["B", 0.7882, 0.3172, 0.8283], ["B", 0.0869, 0.1063, 0.8129], ["O", 0.7896, 0.1734, 0.621], ["Sc", 0.7662, 0.8143, 0.7957], ["Sc", 0.0053, 0.0822, 0.9329], ["O", 0.9032, 0.644, 0.5605], ["O", 0.5422, 0.1401, 0.8515], ["O", 0.8991, 0.6927, 0.6914], ["O", 0.7235, 0.1645, 0.9215], ["B", 0.3456, 0.8748, 0.7111], ["Sc", 0.3155, 0.3405, 0.9143], ["Sc", 0.3901, 0.1447, 0.8137], ["B", 0.9896, 0.6907, 0.8217], ["O", 0.0438, 0.7849, 0.5775], ["O", 0.8688, 0.1761, 0.6844], ["O", 0.6877, 0.6889, 0.4487], ["B", 0.4803, 0.5425, 0.8861], ["O", 0.5854, 0.6977, 0.509], ["B", 0.2131, 0.4371, 0.5599], ["O", 0.5017, 0.6028, 0.8509], ["B", 0.5462, 0.5796, 0.507], ["O", 0.225, 0.8933, 0.7099], ["O", 0.8858, 0.404, 0.6252], ["O", 0.4955, 0.9142, 0.5352], ["B", 0.9403, 0.8558, 0.8654], ["B", 0.0394, 0.3296, 0.53], ["O", 0.6893, 0.3904, 0.8357], ["B", 0.837, 0.4346, 0.9256], ["B", 0.4179, 0.5371, 0.6294], ["B", 0.849, 0.5861, 0.6861], ["O", 0.0084, 0.2041, 0.818], ["O", 0.4762, 0.9653, 0.4671], ["O", 0.0337, 0.0113, 0.8006], ["O", 0.1157, 0.0907, 0.98], ["B", 0.6818, 0.8752, 0.6293], ["O", 0.1252, 0.4119, 0.5335], ["O", 0.543, 0.2391, 0.9448], ["O", 0.1671, 0.6892, 0.7077], ["O", 0.5071, 0.5896, 0.9222], ["O", 0.0, 0.1913, 0.6288], ["O", 0.3889, 0.6397, 0.6077], ["O", 0.3084, 0.9136, 0.9646], ["O", 0.8546, 0.8855, 0.4414], ["B", 0.2062, 0.1422, 0.8686], ["O", 0.1666, 0.185, 0.4538], ["O", 0.0712, 0.6001, 0.8163], ["O", 0.9603, 0.5562, 0.4716], ["O", 0.5792, 0.3603, 0.5552], ["O", 0.5404, 0.5061, 0.4773], ["O", 0.8579, 0.0583, 0.5676], ["O", 0.4557, 0.7617, 0.9613], ["B", 0.6085, 0.6456, 0.8383], ["B", 0.9988, 0.3222, 0.8124], ["B", 0.4754, 0.0574, 0.7274], ["O", 0.0193, 0.5676, 0.6332], ["B", 0.0593, 0.5069, 0.7917], ["O", 0.9613, 0.3191, 0.7302], ["O", 0.144, 0.5966, 0.9789], ["B", 0.9965, 0.7036, 0.5469], ["O", 0.9882, 0.2574, 0.9506], ["Sc", 0.493, 0.0376, 0.5841], ["Sc", 0.3212, 0.6149, 0.7121], ["O", 0.1096, 0.1111, 0.8892], ["O", 0.7084, 0.5926, 0.8573], ["O", 0.8662, 0.1423, 0.751], ["O", 0.7787, 0.2881, 0.5024], ["O", 0.7281, 0.9886, 0.7819], ["O", 0.3487, 0.3792, 0.9733], ["O", 0.0756, 0.9981, 0.4615], ["B", 0.402, 0.8659, 0.9472], ["B", 0.9186, 0.7914, 0.715], ["O", 0.4947, 0.1113, 0.5191], ["O", 0.6651, 0.1509, 0.5677], ["O", 0.837, 0.0157, 0.4977], ["O", 0.2292, 0.5535, 0.5692], ["O", 0.3325, 0.9871, 0.5928], ["B", 0.9995, 0.4562, 0.6242], ["B", 0.0314, 0.3503, 0.9262], ["B", 0.6401, 0.1612, 0.9507], ["B", 0.9228, 0.8641, 0.9419], ["B", 0.56, 0.8726, 0.8989], ["B", 0.1413, 0.8043, 0.7104], ["O", 0.0141, 0.5134, 0.7539], ["O", 0.0905, 0.3949, 0.8057], ["O", 0.3302, 0.7315, 0.5503], ["O", 0.4357, 0.4307, 0.8852], ["B", 0.4911, 0.9989, 0.5072], ["O", 0.3888, 0.5223, 0.6667], ["B", 0.0493, 0.6344, 0.4776], ["O", 0.3333, 0.8261, 0.4486], ["B", 0.3093, 0.6409, 0.5748], ["B", 0.3497, 0.9321, 0.4625], ["O", 0.3762, 0.3594, 0.4457]]}, "definitions": "The barrier for holes is the channel's valence edge less the insulator's, and that for electrons is the insulator's conduction edge less the channel's. By our own rule, the glass's valence edge passes over one filled level for every 20 anions, which in oxides usually puts it 0.2 to 0.7 eV under the highest, and with nitrogen can put it further. Its conduction edge passes over up to as many empty levels that are spread over fewer than ten atoms.", "run_times": ["r²SCAN and HSE06 on the channel's crystal in our DFT code (8 atoms): 46 s on 16 vCPUs (Intel Xeon).", "melt, quench and vibrations of the glass with PET-MAD, 6 runs (125 atoms): 2,431 to 2,560 s each on 4 vCPUs (AMD EPYC).", "r²SCAN relaxation of the glass in our DFT code, 6 runs (125 atoms): 290 to 943 s each on 16 vCPUs (AMD EPYC).", "levels of the glass in our DFT code, once with HSE06 and twice with dielectric-dependent PBE0, 6 runs (125 atoms): 259 to 428 s each on 16 vCPUs (AMD EPYC, Intel Xeon).", "melt and quench of the insulator on the channel with PET-MAD, 10 runs (260 atoms): 1,146 to 5,089 s each on 16 vCPUs (AMD EPYC).", "r²SCAN relaxation of the stack in our DFT code, 10 runs (260 atoms): 197 to 626 s each on 16 vCPUs (AMD EPYC, Intel Xeon)."]}